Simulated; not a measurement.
{"formula": "C2H3CuN4", "space_group": "P2_1/c", "property": "dielectric response", "method": {"name": "r²SCAN perturbation theory for the field, and r²SCAN+rVV10 finite displacements for the vibrations, at 0 K", "program": "dft", "known_error": "In our tests against measurements, in r²SCAN, electronic permittivities under 5, in transition metals' compounds, were typically 10% off (4 crystals), and static ones under 20 were 4% off (85, mostly measured at room temperature), but no tested crystal was molecular or hydrogen-bonded."}, "notes": ["Harmonic stretches of bonds to H lie several per cent above the real ones.", "Our six compounds of Cu had electronic permittivities 15 to 38% too high.", "Any group that turns in the real crystal, and would add to the static permittivity, is held here in one orientation.", "The indices and the reflectance, at normal incidence, hold well below the gap and above the vibrations, and the polarisability is by Clausius and Mossotti's relation. A single permittivity is a mean over directions, and the single index and the reflectance follow from the mean electronic permittivity. The principal indices are listed lowest first, and the birefringence is their spread.", "Tensors have x along a and y in the plane of a and b, and a Born tensor is that of the atom at its site's listed position, with a row for each direction of the field. An element's sites are numbered in the structure's order.", "The listed frequencies are harmonic, at Γ and transverse, with each degenerate set given once. Stability away from Γ wasn't calculated.", "The remaining notes are on the crystal's structure and ground state.", "The gap in r²SCAN+rVV10 is typically 20 to 30% too narrow, by our tests."], "structure": {"cell": {"a": 3.427, "b": 10.279, "c": 10.35, "beta": 97.38}, "sites": [["Cu", "4e", 0.1331, 0.1153, 0.3918], ["C", "4e", 0.0484, 0.1209, 0.7762], ["C", "4e", 0.2535, 0.2462, 0.1451], ["N", "4e", 0.0335, 0.0582, 0.6642], ["N", "4e", 0.1651, 0.1457, 0.5772], ["N", "4e", 0.1814, 0.2445, 0.7701], ["N", "4e", 0.3865, 0.134, 0.0929], ["H", "4e", 0.0371, 0.5771, 0.6368], ["H", "4e", 0.472, 0.6529, 0.4853], ["H", "4e", 0.4399, 0.5819, 0.3387]], "relaxed_in": "r²SCAN+rVV10", "starting_structure": "a measured one from the Crystallography Open Database"}, "values": {"static_permittivity": 4.43, "electronic_permittivity": 3.59, "ionic_permittivity": 0.83, "refractive_index": 1.9, "principal_refractive_indices": [1.709, 1.959, 2.006], "birefringence": 0.297, "reflectance_below_the_gap": 0.096, "electronic_polarisability_Å3_per_formula_unit": 10.0, "static_permittivity_tensor": [[3.32, 0, -0.1], [0, 5.28, 0], [-0.1, 0, 4.69]], "electronic_permittivity_tensor": [[2.96, 0, -0.18], [0, 4.03, 0], [-0.18, 0, 3.8]], "born_charges_e": [{"site": "Cu", "mean": 0.56, "tensor": [[0.47, -0.08, -0.01], [0, 0.63, -0.03], [-0.06, -0.2, 0.6]]}, {"site": "C1", "mean": 0.31, "tensor": [[0.03, 0.18, -0.06], [0.3, 0.92, 0.32], [0.02, 0.31, -0.02]]}, {"site": "C2", "mean": 0.93, "tensor": [[0.61, -0.55, -0.32], [-0.66, 1.4, 0.38], [-0.26, 0.16, 0.79]]}, {"site": "N1", "mean": -0.42, "tensor": [[-0.28, 0.1, -0.02], [0.09, -0.53, -0.35], [-0.09, -0.28, -0.45]]}, {"site": "N2", "mean": -0.54, "tensor": [[-0.41, -0.13, -0.01], [-0.15, -0.86, -0.47], [0, 0.07, -0.36]]}, {"site": "N3", "mean": -0.79, "tensor": [[-0.56, -0.24, 0.17], [-0.4, -1.03, 0.39], [0.13, -0.12, -0.79]]}, {"site": "N4", "mean": -0.99, "tensor": [[-0.63, 0.41, 0.14], [0.07, -1.66, -0.45], [-0.06, -0.17, -0.68]]}, {"site": "H1", "mean": 0.18, "tensor": [[0.19, 0.02, 0.04], [-0.01, 0.22, -0.03], [0.08, 0.04, 0.14]]}, {"site": "H2", "mean": 0.35, "tensor": [[0.25, 0.04, 0.02], [-0.15, 0.31, -0.12], [0.16, -0.12, 0.49]]}, {"site": "H3", "mean": 0.41, "tensor": [[0.33, 0.03, 0.07], [-0.14, 0.61, 0.15], [0.07, 0.22, 0.28]]}], "infrared_active_frequencies_cm-1": [49, 96, 119, 127, 152, 156, 168, 183, 187, 199, 227, 230, 231, 323, 326, 361, 374, 384, 391, 488, 490, 666, 667, 711, 722, 738, 738, 814, 819, 873, 874, 1024, 1024, 1040, 1043, 1088, 1090, 1153, 1155, 1232, 1232, 1291, 1294, 1441, 1441, 1511, 1513, 1556, 1557, 1612, 1615, 3224, 3224, 3453, 3456, 3558, 3559], "permittivity_that_each_adds": [0.02, 0.04, 0.0, 0.04, 0.01, 0.01, 0.04, 0.02, 0.0, 0.03, 0.03, 0.0, 0.02, 0.0, 0.0, 0.05, 0.0, 0.13, 0.07, 0.0, 0.01, 0.01, 0.0, 0.09, 0.01, 0.01, 0.01, 0.07, 0.03, 0.01, 0.0, 0.0, 0.0, 0.0, 0.0, 0.0, 0.0, 0.0, 0.0, 0.0, 0.02, 0.0, 0.0, 0.0, 0.0, 0.01, 0.0, 0.0, 0.01, 0.01, 0.01, 0.0, 0.0, 0.0, 0.0, 0.0, 0.0], "other_optical_frequencies_cm-1": [56, 61, 75, 86, 91, 110, 126, 147, 157, 160, 171, 186, 203, 213, 224, 246, 312, 334, 356, 358, 385, 400, 472, 482, 668, 675, 730, 733, 742, 749, 842, 855, 874, 876, 1022, 1022, 1032, 1042, 1085, 1090, 1141, 1142, 1226, 1229, 1294, 1294, 1430, 1432, 1503, 1516, 1554, 1565, 1629, 1630, 3224, 3224, 3453, 3458, 3558, 3558], "highest_polar_longitudinal_frequency_cm-1": 3562}, "ground_state": {"method": "r²SCAN+rVV10", "program": "dft", "energy_above_hull_meV_per_atom": 147, "magnetic_order": "none"}, "notes_on_the_results": {"notes": ["Light that passes straight through the layers has indices of 1.957 and 2.006, which differ by 0.050.", "For a field straight across the layers the static permittivity is 3.31. Of the 0.83 that the ions add to the mean permittivity, 0.13 comes from the vibration at 384 cm⁻¹ (kinetic energy 79% H and 15% N), 0.09 from that at 711 cm⁻¹ (41% N, 33% H and 26% C) and 0.07 from that at 814 cm⁻¹ (48% H, 28% N and 24% C). The polar vibrations' mean frequency, weighted by what each adds and taken over inverse squares, is 246 cm⁻¹. That leaves out those under 96 cm⁻¹, which together add only 0.02.", "The lowest optical vibration's kinetic energy is 66% Cu and 30% N, and the highest one's 92% H.", "The structure's symmetry forbids piezoelectricity.", "The remaining notes are on the crystal's structure and ground state.", "Its volume ends 7% smaller than in the measured structure from which it began. The calculation leaves out thermal and zero-point expansion."]}, "run_times": {"this_property": ["r²SCAN+rVV10 finite-difference Γ-point phonons with their ground state (40 atoms, 48 k-points): 6.2 min on 16 vCPUs (AMD EPYC).", "r²SCAN DFPT permittivity and Born charges with their ground state (40 atoms, 48 k-points, further k-points of its own for the field's response): 17 s on 16 vCPUs (AMD EPYC).", "Together these used 1.7 vCPU-hours."]}}